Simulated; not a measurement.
{"formula": "Pt5Cu3", "space_group": "Cmmm", "property": "relaxed structure and formation energy", "method": {"name": "r²SCAN", "program": "our DFT code", "known_error": "On alloys and other crystals with few anions or none in our tests, it missed measured formation enthalpies by 0.05 eV per atom and volumes by 1.5% on average. Its competing phases and elements may have used any of our builds. Put on one zero, their energies agreed within 0.13 meV per atom in nine of ten, but about one magnetic run in fifty ended in another state."}, "notes": ["A learned potential took the relaxation's first steps, and DFT finished it. No distortion of lower symmetry was looked for, except any that an order of spins or orbitals brings, so the crystal may be unstable against one.", "The values with spin–orbit coupling rest on a further run, with no atom moved. All the others leave it out. In our tests on six compounds, our DFT code and VASP differed by 0.01 eV per atom on average in the coupling's effect on the formation energy.", "The hull is built from a list of measured and predicted phases of these elements, in the same method. Most of those were relaxed by a learned potential and then loosely by DFT, which in a few left the potential's cell as it was.", "In our tests the cohesive energies of 22 transition metals missed by 0.4 eV per atom on average, and a compound carries its elements' errors in proportion.", "The states at the Fermi level are averaged over about 0.1 eV.", "A label such as Pt1 counts that element's sites, in the structure's order.", "The formation energy is relative to fcc Pt and fcc Cu."], "caution": "Some of these results are doubtful; see the notes after them.", "structure": {"cell": {"a": 7.462, "b": 7.803, "c": 3.844}, "sites": [["Pt", "2a", 0, 0, 0], ["Pt", "4e", 0.25, 0.25, 0], ["Pt", "4h", 0.2597, 0, 0.5], ["Cu", "2b", 0.5, 0, 0], ["Cu", "4j", 0, 0.2486, 0.5]], "relaxed_in": "r²SCAN", "before_relaxation": {"source": "a calculated one from the Alexandria database", "space_group": "Cmmm", "cell": {"a": 7.621, "b": 7.905, "c": 3.831}, "sites": [["Pt", "2a", 0, 0, 0], ["Pt", "4e", 0.25, 0.25, 0], ["Pt", "4h", 0.2562, 0, 0.5], ["Cu", "2b", 0.5, 0, 0], ["Cu", "4j", 0, 0.2508, 0.5]]}}, "values": {"formation_energy_eV_per_atom": -0.135, "energy_above_hull_meV_per_atom": 27, "cohesive_energy_eV_per_atom": 5.15, "band_gap_eV": 0.0, "states_at_fermi_level_per_eV_per_atom": 0.76, "unenhanced_sommerfeld_coefficient_mJ_per_K2_per_mol_of_atoms": 1.8, "density_g_per_cm3": 17.3, "volume_Å3_per_atom": 13.99, "magnetic_order": "none", "formation_energy_with_spin_orbit_eV_per_atom": -0.124, "band_gap_with_spin_orbit_eV": 0.0, "states_at_fermi_level_with_spin_orbit_per_eV_per_atom": 0.79, "dimensions_of_bonding": 3, "is_polar": false, "nearest_neighbours_Å": {"Pt–Cu": 2.63, "Pt–Pt": 2.7}, "neighbours": {"Pt1": "8 Pt (4 at 2.70 and 4 at 2.73 Å) and 4 Cu at 2.73 Å [cuboctahedron]", "Pt2": "6 Cu (4 at 2.68 and 2 at 2.70 Å) and 6 Pt (2 at 2.70 and 4 at 2.74 Å) [cuboctahedron]", "Pt3": "6 Cu (2 at 2.63, 2 at 2.66 and 2 at 2.74 Å) and 6 Pt (2 at 2.73 and 4 at 2.74 Å) [cuboctahedron]", "Cu1": "8 Pt (4 at 2.63 and 4 at 2.70 Å) and 4 Cu at 2.75 Å [cuboctahedron]", "Cu2": "10 Pt at 2.66 to 2.74 Å and 2 Cu at 2.75 Å [cuboctahedron]"}, "lowest_mixture_of_other_formulas": [{"formula": "Pt3Cu", "space_group": "Cmmm", "share_of_atoms": 0.5, "formation_energy_eV_per_atom": -0.141, "structure_is_from": "Alexandria"}, {"formula": "PtCu", "space_group": "R-3m", "share_of_atoms": 0.5, "formation_energy_eV_per_atom": -0.184, "structure_is_from": "the Materials Project"}], "energy_above_that_mixture_meV_per_atom": 27}, "notes_on_the_results": {"notes": ["Another structure of this formula, one from Alexandria in space group R-3m, lies 25 meV per atom below the crystal. That structure has a formation energy of −0.161 eV per atom and 14.1 Å³ per atom, and is listed with 8 atoms in its primitive cell. On its own mesh of k-points, that structure's gap is zero in r²SCAN.", "No lower state came from starting with parallel or opposed spins."]}, "run_times": {"relaxation_and_ground_state": ["The learned potential PET-MAD, first guess at the structure, which DFT may not use (8 atoms): 16 s on 4 vCPUs (AMD EPYC).", "Our DFT code, r²SCAN single point, 14 runs (8 atoms): from 8 s (384 k-points, light settings) to 47 s (300 k-points, spin-polarised, light settings) on 4 vCPUs (Intel Xeon), summing to 4.8 min.", "Our DFT code, r²SCAN single point, 5 runs (16 atoms, spin-polarised, light settings): from 13 s to 20 s (both of those: 160 k-points) on 16 vCPUs, summing to 89 s.", "Our DFT code, r²SCAN relaxation (8 atoms, 350 k-points, 5 steps): 9 s on 16 vCPUs (Intel Xeon).", "Our DFT code, r²SCAN single point with band energies (8 atoms, 384 k-points, bands at 283 k-points): 16 s on 16 vCPUs (Intel Xeon).", "Our DFT code, r²SCAN single point with density of states (8 atoms, 216 k-points, 1,728-point k-mesh for the density of states): 4 s on 16 vCPUs (AMD EPYC).", "Our DFT code, r²SCAN+SOC single point with density of states (8 atoms, 216 k-points, 1,728-point k-mesh for the density of states): 18 s on 16 vCPUs (AMD EPYC).", "Together these used 57 vCPU-minutes."]}}